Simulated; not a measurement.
{"formula": "La4AsP2Te", "space_group": "P2/m", "property": "plasma frequency and Fermi velocity", "method": {"name": "r²SCAN+rVV10", "program": "The DFT code and BoltzTraP2 26.3.1", "known_error": "In our tests on 28 metals, its plasma frequencies missed the measured ones by 13% in the median and were mostly too high, most of all in the magnets Fe and FeSn, at 1.7 and 2.6 times the measured."}, "notes": ["BoltzTraP2 interpolated the bands from 666 irreducible k-points. The sums over the Fermi surface are at 300 K, without spin–orbit coupling. The plasma frequency is Drude's, unscreened. All electrons are taken to have one mean free path λ, which isn't calculated. Correlations that make electrons heavier are left out."], "structure": {"cell": {"a": 7.561, "b": 4.348, "c": 7.599, "beta": 109.27}, "sites": [["La", "2m", 0.2334, 0, 0.7291], ["La", "2n", 0.245, 0.5, 0.2626], ["As", "1a", 0, 0, 0], ["P", "1f", 0, 0.5, 0.5], ["P", "1g", 0.5, 0, 0.5], ["Te", "1e", 0.5, 0.5, 0]], "relaxed_in": "r²SCAN+rVV10", "starting_structure": "a calculated one from the Alexandria database"}, "values": {"plasma_frequency_eV": 3.25, "rms_fermi_velocity_1e5_m_per_s": 6.74, "resistivity_times_mean_free_path_1e-16_ohm_m2": 31.5, "lowest_plasma_frequency_eV": 3.15, "highest_plasma_frequency_eV": 3.39, "resistivity_times_mean_free_path_along_best_axis_1e-16_ohm_m2": 29.5, "resistivity_times_mean_free_path_along_worst_axis_1e-16_ohm_m2": 33.7}, "ground_state": {"method": "r²SCAN+rVV10", "program": "dft", "energy_above_hull_meV_per_atom": 15, "magnetic_order": "none"}, "notes_on_the_results": {"notes": ["The plasma frequency is 3.39 eV along b, 3.21 at 11° from the normal to the bc plane and 3.15 at 11° from c, with a root mean square of 3.25. On their own k-mesh, these sums have 0.26 states per eV and atom at the Fermi level.", "The resistivity times λ is 29.5 × 10⁻¹⁶ Ω m² along b, 31.5 at 11° from [101] and 33.7 at 11° from [10−1], with a harmonic mean of 31.5."]}, "run_times": {"this_property": ["r²SCAN+rVV10 single point with band energies, 5 runs (8 atoms, 210 k-points): from 11 s (bands at 100 k-points) to 24 s (bands at 320 k-points) on 16 vCPUs (AMD EPYC), summing to 89 s.", "BoltzTraP2, band interpolation and Boltzmann transport, 3 runs (8 atoms, 2 bands): from 3 s (100 irreducible k-points) to 3 s (666 irreducible k-points) on 4 vCPUs (AMD EPYC), summing to 9 s.", "Together these used 24 vCPU-minutes."]}}